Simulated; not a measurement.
{"series": "Capture at the levels of Cu_B in zinc-blende BAs", "what_changes": "the charge", "about": "These values are gathered from the members' own records, and the series may have further members that aren't given here. A pair of members is compared in the methods that have both. The methods disagree on it if two put it in opposite orders, each by more than any stated margin, and it's otherwise too close to tell if one is within that margin. Signs are counted likewise. A percentage is null where the mean size is within the margin. Agreement between methods doesn't show that they're right.", "quantities": [{"quantity": "the level above the valence band, in eV", "methods_and_checks": ["DFT, in supercells of 120 to 224 sites, with the screened hybrid HSE06, r²SCAN with 1/ε∞ of exact exchange (DD-r²SCAN), the middle-range hybrid HISS and plain r²SCAN. Each has its own band edges and its own curves, along the line between the two charges' minima. A small v is a vacancy. HSE06's levels passed their lab check, missing 55 measured ones, mostly in Si, Ge and GaN, by 0.13 eV on average (10% of the gap), while HISS's and r²SCAN's failed it. HSE06's differences within a host missed by 0.14 eV, nearly their own mean size, its only three in oxides were about 0.4 eV too shallow, and no gate oxide or silicon nitride was checked."], "members": [{"member": "(0/-1)", "note": "Its own record has further notes.", "HSE06": 0.43, "DD-r²SCAN": 0.45, "HISS": 0.52, "r²SCAN": 0.32}, {"member": "(-1/-2)", "HSE06": 0.99, "DD-r²SCAN": 1.01, "HISS": 1.12, "r²SCAN": 0.81}], "agreement": {"margin": 0.03, "all methods": {"on_each_member's_sign": {"disagree": 0}, "on_each_pair's_order": {"disagree": 0}}, "DD-r²SCAN against HSE06": {"on_each_member's_sign": {"disagree": 0}, "on_each_pair's_order": {"disagree": 0}, "mean_difference": 0.02, "mean_absolute_difference_as_percent_of_the_mean_size": 2.8, "mean_absolute_difference_in_changes_between_members_as_percent_of_their_mean_size": 0.0}, "HISS against HSE06": {"on_each_member's_sign": {"disagree": 0}, "on_each_pair's_order": {"disagree": 0}, "mean_difference": 0.11, "mean_absolute_difference_as_percent_of_the_mean_size": 15.5, "mean_absolute_difference_in_changes_between_members_as_percent_of_their_mean_size": 7.1}, "r²SCAN against HSE06": {"on_each_member's_sign": {"disagree": 0}, "on_each_pair's_order": {"disagree": 0}, "mean_difference": -0.145, "mean_absolute_difference_as_percent_of_the_mean_size": 20.4, "mean_absolute_difference_in_changes_between_members_as_percent_of_their_mean_size": 12.5}}}, {"quantity": "the mean of the two charges' relaxation energies, in eV", "methods_and_checks": ["DFT, in supercells of 120 to 224 sites, with the screened hybrid HSE06, r²SCAN with 1/ε∞ of exact exchange (DD-r²SCAN), the middle-range hybrid HISS and plain r²SCAN. Each has its own band edges and its own curves, along the line between the two charges' minima. A small v is a vacancy. These missed their lab check: 20 in HSE06, mostly in GaN, were too large by 0.17 eV on average (53% of their mean), as an offset and not a factor, though changes within a host were good to 28%."], "members": [{"member": "(0/-1)", "note": "Its own record has further notes.", "HSE06": 0.1, "DD-r²SCAN": 0.09, "HISS": 0.13, "r²SCAN": 0.05}, {"member": "(-1/-2)", "HSE06": 0.11, "DD-r²SCAN": 0.1, "HISS": 0.13, "r²SCAN": 0.08}], "agreement": {"margin": 0.03, "all methods": {"on_each_member's_sign": {"disagree": 0}, "on_each_pair's_order": {"agree": 0, "disagree": 0}}, "DD-r²SCAN against HSE06": {"on_each_member's_sign": {"disagree": 0}, "on_each_pair's_order": {"agree": 0, "disagree": 0}, "mean_difference": -0.01, "mean_absolute_difference_as_percent_of_the_mean_size": 9.5, "mean_absolute_difference_in_changes_between_members_as_percent_of_their_mean_size": null}, "HISS against HSE06": {"on_each_member's_sign": {"disagree": 0}, "on_each_pair's_order": {"agree": 0, "disagree": 0}, "mean_difference": 0.025, "mean_absolute_difference_as_percent_of_the_mean_size": 23.8, "mean_absolute_difference_in_changes_between_members_as_percent_of_their_mean_size": null}, "r²SCAN against HSE06": {"on_each_member's_sign": {"disagree": 0}, "on_each_pair's_order": {"agree": 0, "disagree": 0}, "mean_difference": -0.04, "mean_absolute_difference_as_percent_of_the_mean_size": 38.1, "mean_absolute_difference_in_changes_between_members_as_percent_of_their_mean_size": null}}}, {"quantity": "the classical barrier to capturing a hole, in eV, where the level is in the gap and the curves give one under 2.5", "methods_and_checks": ["DFT, in supercells of 120 to 224 sites, with the screened hybrid HSE06, r²SCAN with 1/ε∞ of exact exchange (DD-r²SCAN), the middle-range hybrid HISS and plain r²SCAN. Each has its own band edges and its own curves, along the line between the two charges' minima. A small v is a vacancy. These missed their lab check: half of 16 in HSE06 were 0.12 to 2.3 eV where the measured activation energy is under 0.09, so a high one doesn't show that the real capture is slow."], "members": [{"member": "(0/-1)", "note": "Its own record has further notes. HSE06's, DD-r²SCAN's and HISS's rest on an extended curve."}, {"member": "(-1/-2)", "note": "HSE06's, DD-r²SCAN's and HISS's rest on an extended curve."}]}]}